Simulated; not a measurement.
{"formula": "Sr2PuCl8", "space_group": "C2/m", "property": "band gap", "method": {"name": "HSE06, without phonons or spin–orbit coupling", "program": "dft", "known_error": "We have no test on such magnets, and in our tests on four magnetic dioxides of actinides HSE06 missed the measured gap by 0.3 eV on average."}, "notes": ["The least direct gap is taken within one spin.", "Spin–orbit coupling, which is left out, splits a partly filled f shell, and may change this gap markedly.", "Coordinates of k are in the reciprocal axes of the conventional cell.", "The remaining notes are on the crystal's structure and ground state.", "A partly filled 5f shell has several states in r²SCAN, and a calculation can end in one that is up to 0.1 eV per atom above the lowest, with another gap and another ranking of the magnetic orders.", "r²SCAN puts the filled 5f levels of plutonium too high and the empty ones too low, so the real gap may be much wider than r²SCAN's, as it was by 1.5 to 2 eV in our tests of three dioxides.", "r²SCAN+rVV10 can choose the wrong magnetic order, or give one to a crystal that really has none."], "caution": "The crystal's structure or ground state is in some doubt; see the notes after the results.", "structure": {"cell": {"a": 12.321, "b": 9.312, "c": 5.872, "beta": 109.11}, "sites": [["Sr", "4i", 0.346, 0, 0.6293], ["Pu", "2a", 0, 0, 0], ["Cl", "4i", 0.1269, 0, 0.735], ["Cl", "4i", 0.4088, 0, 0.1871], ["Cl", "8j", 0.1495, 0.1884, 0.2531]], "relaxed_in": "r²SCAN+rVV10", "starting_structure": "a calculated one from the Alexandria database"}, "values": {"band_gap_eV": 2.4, "gap_type": "indirect", "valence_top_at": "Γ", "conduction_bottom_at": "zone-boundary point k = (1, 0, 0)", "least_direct_gap_eV": 2.45, "least_direct_gap_at": "zone-boundary point k = (1, 0, 0)", "band_gap_with_spin_orbit_eV": null}, "ground_state": {"method": "r²SCAN+rVV10", "program": "dft", "energy_above_hull_meV_per_atom": 51, "band_gap_eV": 1.03, "band_gap_with_spin_orbit_eV": 0.95, "magnetic_order": "ferromagnetic", "kind_of_order_is_decided_in_this_method": false}, "notes_on_the_results": {"notes": ["Both edges belong to the majority spin.", "HSE06 with spin–orbit coupling isn't set up here for magnets. The change that the coupling makes in r²SCAN+rVV10 would leave a gap of 2.32 eV, but what it does to this partly filled shell there needn't hold in HSE06.", "The remaining notes are on the crystal's structure and ground state.", "The ground state's moments on plutonium are the spins alone, without the orbital moments that spin–orbit coupling brings. The real moments on plutonium, and their order, may be quite different, or they may vanish.", "The magnetic order is undecided, since the lowest states are too close to rank with confidence.", "The gap depends on the order: in r²SCAN+rVV10 and on the same k-points, another state, with opposed spins and no net moment, has a gap that is 0.11 eV wider."]}, "run_times": {"this_property": ["HSE06 single point with band energies, 2 runs (11 atoms, 30 k-points, bands at 6 k-points, spin-polarised): 8.2 to 10 min each on 16 vCPUs (Intel Xeon).", "PBEsol+U single point, 2 runs (11 atoms, 12 k-points, spin-polarised): 13 to 26 s each on 4 vCPUs (Intel Xeon).", "PBEsol+U search for the lowest filling of the orbitals (11 atoms, 12 k-points, spin-polarised, light settings): 45 s on 4 vCPUs (Intel Xeon).", "Together these used 5.0 vCPU-hours."]}}